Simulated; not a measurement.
{"series": "Ions by the loss of Me from SnMeₙ(NH2), in the gas", "what_changes": "the number of Me ligands, n", "about": "These values are gathered from the members' own records, and the series may have further members that aren't given here. A pair of members is compared in the methods that have both. The methods disagree on it if two put it in opposite orders, each by more than any stated margin, and it's otherwise too close to tell if one is within that margin. Signs are counted likewise. A percentage is null where the mean size is within the margin. Agreement between methods doesn't show that they're right.", "quantities": [{"quantity": "the threshold at 0 K of dissociative attachment, with the electron on what is lost, in eV", "methods_and_checks": ["A threshold is the least energy that an electron has to bring for the parts at rest, with no barrier or resonance calculated, and a negative one means that the step gives out energy. Single points in PySCF, in a triple-zeta basis with diffuse functions (quadruple zeta for CCSD(T)), on ωB97X-D3(BJ) structures, with a shared spin–orbit shift and, unless the value is vertical, zero-point energy. A member may never have been made. Each ion has the lowest form that any start reached. Other isomers weren't searched for, and may lie lower. Thresholds of attachment aren't checked against measurements."], "members": [{"member": "e⁻ + SnMe(NH2) → Sn(NH2) + CH3⁻", "ωB97M-V": 2.42, "PBE0-D3(BJ)": 2.48, "r²SCAN-D4": 2.39, "B2GP-PLYP-D3(BJ)": 2.47, "CCSD(T)": 2.41}, {"member": "e⁻ + SnMe2(NH2) → SnMe(NH2) + CH3⁻", "ωB97M-V": 1.18, "PBE0-D3(BJ)": 1.34, "r²SCAN-D4": 1.31, "B2GP-PLYP-D3(BJ)": 1.18, "CCSD(T)": 1.14}, {"member": "e⁻ + SnMe3(NH2) → SnMe2(NH2) + CH3⁻", "ωB97M-V": 2.82, "PBE0-D3(BJ)": 2.83, "r²SCAN-D4": 2.67, "B2GP-PLYP-D3(BJ)": 2.84, "CCSD(T)": 2.85}], "agreement": {"margin": 0.05, "all methods": {"on_each_member's_sign": {"agree": 3, "disagree": 0}, "on_each_pair's_order": {"agree": 3, "disagree": 0}}, "PBE0-D3(BJ) against ωB97M-V": {"on_each_member's_sign": {"agree": 3, "disagree": 0}, "on_each_pair's_order": {"agree": 3, "disagree": 0}, "mean_difference": 0.0767, "mean_absolute_difference_as_percent_of_the_mean_size": 3.6, "mean_absolute_difference_in_changes_between_members_as_percent_of_their_mean_size": 9.1}, "r²SCAN-D4 against ωB97M-V": {"on_each_member's_sign": {"agree": 3, "disagree": 0}, "on_each_pair's_order": {"agree": 3, "disagree": 0}, "mean_difference": -0.0167, "mean_absolute_difference_as_percent_of_the_mean_size": 4.8, "mean_absolute_difference_in_changes_between_members_as_percent_of_their_mean_size": 17.1}, "B2GP-PLYP-D3(BJ) against ωB97M-V": {"on_each_member's_sign": {"agree": 3, "disagree": 0}, "on_each_pair's_order": {"agree": 3, "disagree": 0}, "mean_difference": 0.0233, "mean_absolute_difference_as_percent_of_the_mean_size": 1.1, "mean_absolute_difference_in_changes_between_members_as_percent_of_their_mean_size": 3.0}, "CCSD(T) against ωB97M-V": {"on_each_member's_sign": {"agree": 3, "disagree": 0}, "on_each_pair's_order": {"agree": 3, "disagree": 0}, "mean_difference": -0.00667, "mean_absolute_difference_as_percent_of_the_mean_size": 1.2, "mean_absolute_difference_in_changes_between_members_as_percent_of_their_mean_size": 4.3}}}, {"quantity": "the threshold at 0 K of dissociative ionisation, in eV", "methods_and_checks": ["A threshold is the least energy that an electron has to bring for the parts at rest, with no barrier or resonance calculated, and a negative one means that the step gives out energy. Single points in PySCF, in a triple-zeta basis with diffuse functions (quadruple zeta for CCSD(T)), on ωB97X-D3(BJ) structures, with a shared spin–orbit shift and, unless the value is vertical, zero-point energy. A member may never have been made. Each ion has the lowest form that any start reached. Other isomers weren't searched for, and may lie lower. The check that follows covers only the members that are marked as within it. On 16 measured thresholds of dissociative ionisation (of halomethanes, three hydrides and three carbonyls), ωB97M-V is off by a mean of 0.25 eV (2.1%), which passes the limit of 3% that was set beforehand, as do its trends."], "members": [{"member": "e⁻ + SnMe(NH2) → Sn(NH2)⁺ + CH3 + 2 e⁻", "ωB97M-V": 9.05, "PBE0-D3(BJ)": 9.04, "r²SCAN-D4": 8.97, "B2GP-PLYP-D3(BJ)": 8.98, "CCSD(T)": 9.07}, {"member": "e⁻ + SnMe2(NH2) → SnMe(NH2)⁺ + CH3 + 2 e⁻", "ωB97M-V": 9.24, "PBE0-D3(BJ)": 9.17, "r²SCAN-D4": 9.06, "B2GP-PLYP-D3(BJ)": 9.13, "CCSD(T)": 9.27}, {"member": "e⁻ + SnMe3(NH2) → SnMe2(NH2)⁺ + CH3 + 2 e⁻", "ωB97M-V": 9.06, "PBE0-D3(BJ)": 8.94, "r²SCAN-D4": 8.83, "B2GP-PLYP-D3(BJ)": 8.95, "CCSD(T)": 9.11}], "agreement": {"margin": 0.05, "all methods": {"on_each_member's_sign": {"agree": 3, "disagree": 0}, "on_each_pair's_order": {"agree": 2, "disagree": 0, "too_close_to_tell": 1}}, "PBE0-D3(BJ) against ωB97M-V": {"on_each_member's_sign": {"agree": 3, "disagree": 0}, "on_each_pair's_order": {"agree": 2, "disagree": 0, "too_close_to_tell": 1}, "mean_difference": -0.0667, "mean_absolute_difference_as_percent_of_the_mean_size": 0.7, "mean_absolute_difference_in_changes_between_members_as_percent_of_their_mean_size": 57.9}, "r²SCAN-D4 against ωB97M-V": {"on_each_member's_sign": {"agree": 3, "disagree": 0}, "on_each_pair's_order": {"agree": 2, "disagree": 0, "too_close_to_tell": 1}, "mean_difference": -0.163, "mean_absolute_difference_as_percent_of_the_mean_size": 1.8, "mean_absolute_difference_in_changes_between_members_as_percent_of_their_mean_size": 78.9}, "B2GP-PLYP-D3(BJ) against ωB97M-V": {"on_each_member's_sign": {"agree": 3, "disagree": 0}, "on_each_pair's_order": {"agree": 2, "disagree": 0, "too_close_to_tell": 1}, "mean_difference": -0.0967, "mean_absolute_difference_as_percent_of_the_mean_size": 1.1, "mean_absolute_difference_in_changes_between_members_as_percent_of_their_mean_size": 21.1}, "CCSD(T) against ωB97M-V": {"on_each_member's_sign": {"agree": 3, "disagree": 0}, "on_each_pair's_order": {"agree": 2, "disagree": 0, "too_close_to_tell": 1}, "mean_difference": 0.0333, "mean_absolute_difference_as_percent_of_the_mean_size": 0.4, "mean_absolute_difference_in_changes_between_members_as_percent_of_their_mean_size": 15.8}}}, {"quantity": "the threshold at 0 K of dissociative attachment, with the electron on what remains, in eV", "methods_and_checks": ["A threshold is the least energy that an electron has to bring for the parts at rest, with no barrier or resonance calculated, and a negative one means that the step gives out energy. Single points in PySCF, in a triple-zeta basis with diffuse functions (quadruple zeta for CCSD(T)), on ωB97X-D3(BJ) structures, with a shared spin–orbit shift and, unless the value is vertical, zero-point energy. A member may never have been made. Each ion has the lowest form that any start reached. Other isomers weren't searched for, and may lie lower. Thresholds of attachment aren't checked against measurements."], "members": [{"member": "e⁻ + SnMe(NH2) → Sn(NH2)⁻ + CH3", "ωB97M-V": 1.95, "PBE0-D3(BJ)": 1.78, "r²SCAN-D4": 1.58, "B2GP-PLYP-D3(BJ)": 1.91, "CCSD(T)": 1.87}, {"member": "e⁻ + SnMe2(NH2) → SnMe(NH2)⁻ + CH3", "ωB97M-V": 0.92, "PBE0-D3(BJ)": 0.88, "r²SCAN-D4": 0.72, "B2GP-PLYP-D3(BJ)": 0.84, "CCSD(T)": 0.83}, {"member": "e⁻ + SnMe3(NH2) → SnMe2(NH2)⁻ + CH3", "ωB97M-V": 1.24, "PBE0-D3(BJ)": 1.24, "r²SCAN-D4": 1.0, "B2GP-PLYP-D3(BJ)": 1.17, "CCSD(T)": 1.2}], "agreement": {"margin": 0.05, "all methods": {"on_each_member's_sign": {"agree": 3, "disagree": 0}, "on_each_pair's_order": {"agree": 3, "disagree": 0}}, "PBE0-D3(BJ) against ωB97M-V": {"on_each_member's_sign": {"agree": 3, "disagree": 0}, "on_each_pair's_order": {"agree": 3, "disagree": 0}, "mean_difference": -0.07, "mean_absolute_difference_as_percent_of_the_mean_size": 5.1, "mean_absolute_difference_in_changes_between_members_as_percent_of_their_mean_size": 16.5}, "r²SCAN-D4 against ωB97M-V": {"on_each_member's_sign": {"agree": 3, "disagree": 0}, "on_each_pair's_order": {"agree": 3, "disagree": 0}, "mean_difference": -0.27, "mean_absolute_difference_as_percent_of_the_mean_size": 19.7, "mean_absolute_difference_in_changes_between_members_as_percent_of_their_mean_size": 16.5}, "B2GP-PLYP-D3(BJ) against ωB97M-V": {"on_each_member's_sign": {"agree": 3, "disagree": 0}, "on_each_pair's_order": {"agree": 3, "disagree": 0}, "mean_difference": -0.0633, "mean_absolute_difference_as_percent_of_the_mean_size": 4.6, "mean_absolute_difference_in_changes_between_members_as_percent_of_their_mean_size": 3.9}, "CCSD(T) against ωB97M-V": {"on_each_member's_sign": {"agree": 3, "disagree": 0}, "on_each_pair's_order": {"agree": 3, "disagree": 0}, "mean_difference": -0.07, "mean_absolute_difference_as_percent_of_the_mean_size": 5.1, "mean_absolute_difference_in_changes_between_members_as_percent_of_their_mean_size": 4.9}}}]}